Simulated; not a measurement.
{"formula": "LuTa3O9", "space_group": "P2_1/m", "property": "Seebeck coefficient against doping and temperature", "of": {"carriers": "holes"}, "method": {"name": "Boltzmann equation at a constant relaxation time, on HSE06's bands with spin–orbit coupling, as our own script fitted them to its levels and r²SCAN's", "program": "The DFT code and BoltzTraP2 26.3.1", "known_error": "In our only tests with gaps over 1 eV in r²SCAN, on three oxides and TiCoSb, whose gaps reach 2.2 eV, it fell short of all 14 measured coefficients, typically by a third. Our checks add no k-points between the lines that a note describes, so a value can occasionally be off by several times what they show, above all where many bands cross near an edge, as in a supercell."}, "notes": ["Each mass is that of one parabolic band with as many holes and the same conductivity or Seebeck coefficient.", "The values without an axis are for grains of all orientations side by side. In so low a symmetry the axes are the conductivity's principal ones, which are found anew at each doping and temperature.", "While one sign of carrier conducts, the coefficient depends on how the relaxation time changes with energy, and not on its length. The second set of values has scattering in proportion to the density of states, which in doped crystals missed measurements by more, nearly always falling short, and sometimes had the wrong sign.", "Doping only moves the Fermi level in the static crystal's bands, which is crude at 10²¹ per cm³. Phonon drag and polarons are left out, and whether the crystal can be so doped or so heated isn't calculated.", "The remaining notes are on the crystal's structure and ground state.", "In a wide-gap oxide of Ti, V, Nb, Ta, Mo or W, the gap in r²SCAN is typically 0 to 15% below the measured edge of absorption, by our tests."], "caution": "Some of these results are doubtful; see the notes after them.", "values": {"net_doping_per_cm3": [1e+18, 1e+19, 1e+20, 1e+21], "seebeck_coefficient_microvolt_per_K": {"300 K": [732, 534, 340, 158], "600 K": [807, 609, 410, 214], "900 K": [843, 644, 446, 248]}, "seebeck_coefficient_with_scattering_by_density_of_states_microvolt_per_K": {"300 K": [598, 401, 212, 83], "600 K": [733, 535, 339, 157], "900 K": [794, 596, 398, 206]}, "seebeck_coefficient_by_axis_microvolt_per_K": {"best conducting": {"300 K": [744, 546, 350, 164], "600 K": [814, 616, 417, 221], "900 K": [848, 650, 451, 253]}, "second": {"300 K": [708, 510, 317, 142], "600 K": [788, 590, 392, 196], "900 K": [824, 626, 427, 229]}, "third": {"300 K": [723, 525, 329, 148], "600 K": [801, 603, 405, 210], "900 K": [846, 648, 450, 254]}}, "conductivity_over_relaxation_time_1e18_per_ohm_m_s": {"300 K": [0.013, 0.13, 1.2, 11], "600 K": [0.0083, 0.083, 0.82, 7.6], "900 K": [0.0061, 0.061, 0.6, 5.7]}, "conductivity_over_relaxation_time_by_axis_1e18_per_ohm_m_s": {"best conducting": {"300 K": [0.024, 0.24, 2.4, 22], "600 K": [0.017, 0.17, 1.7, 16], "900 K": [0.013, 0.13, 1.3, 12]}, "second": {"300 K": [0.01, 0.1, 0.96, 7.6], "600 K": [0.0056, 0.056, 0.55, 4.9], "900 K": [0.0037, 0.037, 0.37, 3.4]}, "third": {"300 K": [0.004, 0.04, 0.39, 3.2], "600 K": [0.0024, 0.024, 0.24, 2.2], "900 K": [0.0017, 0.017, 0.17, 1.6]}}, "fermi_level_below_the_valence_band_top_eV": {"300 K": [-0.14, -0.08, -0.02, 0.05], "600 K": [-0.37, -0.25, -0.13, 0.0], "900 K": [-0.61, -0.43, -0.25, -0.07]}, "conductivity_mass_in_electron_masses": {"300 K": [2.2, 2.2, 2.3, 2.6], "600 K": [3.4, 3.4, 3.4, 3.7], "900 K": [4.6, 4.6, 4.7, 5.0]}, "seebeck_mass_in_electron_masses": {"300 K": [6.4, 6.4, 6.5, 6.6], "600 K": [5.7, 5.7, 5.7, 5.4], "900 K": [5.0, 5.0, 5.0, 4.8]}, "highest_power_factor_over_relaxation_time_1e10_W_per_m_K2_s": {"300 K": 27, "600 K": 35, "900 K": 35}, "doping_at_that_power_factor_per_cm3": {"300 K": 8e+20, "600 K": 1e+21, "900 K": 1e+21}, "seebeck_coefficient_at_that_power_factor_microvolt_per_K": {"300 K": 172, "600 K": 214, "900 K": 248}, "gap_of_these_bands_eV": 4.93}, "structure": {"cell": {"a": 5.192, "b": 7.406, "c": 8.219, "beta": 92.52}, "sites": [["Lu", "2e", 0.0325, 0.25, 0.4344], ["Ta", "2a", 0, 0, 0], ["Ta", "4f", 0.4715, 0.0079, 0.6968], ["O", "2e", 0.1049, 0.25, 0.9771], ["O", "2e", 0.3269, 0.25, 0.651], ["O", "2e", 0.4158, 0.25, 0.313], ["O", "4f", 0.1443, 0.5673, 0.7829], ["O", "4f", 0.2557, 0.5461, 0.4669], ["O", "4f", 0.3292, 0.5588, 0.1187]], "relaxed_in": "r²SCAN", "starting_structure": "a calculated one from the Materials Project"}, "ground_state": {"method": "r²SCAN", "program": "dft", "energy_above_hull_meV_per_atom": 5, "magnetic_order": "none"}, "notes_on_the_results": {"notes": ["The bands are r²SCAN's, corrected by a fit to HSE06's own levels at 38 k-points. Near the edges the fit misses a point that is left out of it by about 5 meV, on average.", "The bands have a gap of 4.93 eV, against a gap of 3.88 eV in r²SCAN with spin–orbit coupling.", "Within 0.3 eV of their top, the valence bands have maxima at Γ (one valley), at a point near k = (0.22, 0.42, −0.21) (2 valleys, 0.03 eV lower), at a point near k = (0.22, 0.5, −0.38) (2 valleys, shared by 2 bands, 0.15 eV lower), at Γ (one valley, 0.17 eV lower) and further off at other points. Here k is in the reciprocal axes of the conventional cell. Valleys with a barrier of under 15 meV between them count as one. Where two bands cross, the interpolation can make the crossing look like a valley.", "The sums count the calculated bands' states within 1.2 eV of the band edges, with BoltzTraP2's limit on the Fermi function's argument (fd._FD_XMAX) set to 60. For the second set, our script finds the mean squared velocity at each energy in bins of 0.005 meV, on up to eight randomly shifted k-meshes.", "BoltzTraP2 interpolated the bands from 812 k-points that symmetry leaves distinct, and misses further points near the edges by about 2 meV. The crystal's lattice planes lie up to 8.2 Å apart, so each k-point near a band edge was put on a line of 12 across the zone, at right angles to those planes. As a check, the sums were repeated with lines of half as many, and with a Fourier series that is smoother from one line to the next, each time with other random shifts. That changes the given tables of Seebeck coefficients and conductivities by 3% or less, with a coefficient's size taken as at least 86 μV/K and at most 500.", "The highest power factor is sought among the dopings of 10¹⁷ to 10²¹ per cm³ that give the coefficient the carriers' own sign, and leave the Fermi level within 0.5 eV of the gap. At 600 and 900 K it is still rising at one of those limits.", "The remaining notes are on the crystal's structure and ground state.", "Learned potentials relaxed some other structures of this formula and put them higher, and DFT didn't calculate them, so one may still be lower."]}, "run_times": {"this_property": ["r²SCAN+SOC single point with band energies, 8 runs (26 atoms, 36 k-points): from 17 s (bands at 6 k-points) to 58 s (bands at 64 k-points) on 16 vCPUs (AMD EPYC), summing to 5.7 min.", "Gaussian-process model of a hybrid's correction to the bands, 3 runs: 2 to 3 s each on 4 vCPUs (AMD EPYC), summing to 8 s.", "HSE06+SOC single point with band energies, 5 runs (26 atoms, 18 k-points, bands at 6 k-points, light settings): 93 s to 1.7 min each on 32 vCPUs (AMD EPYC), summing to 8.3 min.", "r²SCAN+SOC single point with band energies, 8 runs (26 atoms, 36 k-points): from 78 s to 6.4 min (both of those: bands at 64 k-points) on 16 vCPUs (Intel Xeon), summing to 26 min.", "BoltzTraP2, band interpolation and Boltzmann transport, 3 runs (26 atoms, 23 bands): from 26 s to 48 s (both of those: 812 irreducible k-points) on 4 vCPUs, summing to 2.0 min.", "BoltzTraP2, band interpolation and search for valleys (26 atoms, 23 bands, 307 irreducible k-points): 4 s on 4 vCPUs (AMD EPYC).", "Together these used 13 vCPU-hours."]}}